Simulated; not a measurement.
{"material": "amorphous Si₀.₆Al₀.₄O₁.₈ on Si", "family": "amorphous insulators on silicon, germanium and other cubic channels", "design": {"channel": "Si", "host": "Si", "guest": "Al", "share": 0.4, "nitrogen": 0}, "what": "one periodic stack of amorphous Si₀.₆Al₀.₄O₁.₈ and Si(001), with two interfaces", "formula": "Al18O97Si115", "method": "A stack is periodic, with two abrupt interfaces on Si(001), and has no native oxide, interlayer, hydrogen or fixed charge. The insulator has just enough extra anions to take the electrons of the faces' cut bonds. The insulator was melted and quenched between the faces by the learned potential PET-MAD, with every mass set to 25 u, under restraints that keep the channel whole, its back bonds free of anions, the anions apart and the film unpolarised. Then r²SCAN relaxed it for up to about eight steps at one k-point, with the channel's inner planes held, and lined up the two sides by the potentials at their atoms. The insulator's edges are medians over 6 cells of the glass alone, which PET-MAD quenched and r²SCAN relaxed. They are from PBE0 with 1/ε∞ of exact exchange, in one snapshot of PET-MAD's zero-point and 300 K vibrations. The channel's edges are HSE06's at r²SCAN's lattice, with the valence edge raised as spin–orbit coupling raises r²SCAN's. The code is our DFT code, but for the channel's lattice and spin–orbit shift and the glass's ε∞, which are VASP's.", "check_against_measurements": {"summary": "This method failed its check, against internal photoemission from one group on 12 channels and photoemission from seven groups on silicon. Between channels, a change in the insulator's conduction edge over the channel's valence edge was 0.68 eV off (root mean square), where 0.5 was allowed and predicting no change gives 0.70. A change of insulator was 0.69 eV off for electrons, against 0.64, and 0.87 for holes, against 0.92. Without silica, both were about twice as far off as predicting no change. Against internal photoemission, the conduction edges of insulators other than silica lay 0.5 eV too low on silicon, on average, and 0.5 eV too high on germanium. Barriers for holes were 0.7 eV too high on average, and Al₂O₃'s and HfO₂'s on silicon 0.9 to 2.3 eV too high. Nine of the alloy channels weren't compared, SiGe among them. The channel's gap, which the barrier for electrons subtracts, is unchecked, as are the density, the permittivity and the bonds.", "properties": {}}, "caveats": ["The potential feels no long-range field, and it sets where the ions near the interface end up, and so the interface's dipole. Melting eight pairs again in r²SCAN moved their mean barriers by up to 0.7 eV, and the standard errors leave that out.", "A stack has a gap if r²SCAN gives it over 0.3 eV at its one k-point. The others are averaged in, and the mean is unsound if they are the majority.", "By our own rule, a cell is partly crystallised if its cations' strongest Bragg peak is over half a perfect crystal's. Glassy ones have 0.15 to 0.4 of it, and some lie between.", "The hybrid's gaps of these glasses can miss those of real films by about 2 eV either way. Silica's is 9.9 eV against a measured 8.9 (Afanas'ev and Stesmans, 2000)."], "against_photoemission": "This very pair wasn't compared. In the check's Si₀.₆Hf₀.₄O₂ on Si, the insulator's conduction edge over the channel's valence edge is 0.28 eV above one group's measured value, and the barrier for holes is 1.22 eV above one group's measured value. In the check's SiO₂ on Si, the insulator's conduction edge over the channel's valence edge is 0.11 eV below the median of 3 series of measurements (whose values span 0.2 eV), and the barrier for holes is 1.13 eV above the median of 5 series of measurements (whose values span 0.5 eV). This design may miss by another amount.", "this_stack": {"electron_barrier_ev": 1.746, "hole_barrier_ev": 5.846, "r2scan_gap_at_one_k_point_ev": 1.141}, "mean_of_all_stacks": {"electron_barrier_ev": 2.548, "hole_barrier_ev": 5.043, "percent_with_a_gap": 90.0}, "partly_crystallised": false, "strongest_bragg_peak_of_the_cations": 0.293, "mean_atom_of_the_channel_faces": {"bonds_to_insulator_anions": 2.062, "bonds_to_insulator_cations": 0.0, "bonds_along_the_face": 0.0, "share_with_under_four_bonds": 0.0}, "largest_force_left_ev_angstrom": 0.065, "quench_ps": 13.8, "structure_from_learned_potential": {"lattice_angstrom": [[10.88, 0.0, 0.0], [0.0, 10.88, 0.0], [0.0, 0.0, 31.552]], "sites_fractional": [["Si", 0.0198, 0.0255, 0.4255], ["Si", 0.2253, 0.2245, 0.429], ["Si", 0.9791, 0.4681, 0.4398], ["Si", 0.2561, 0.7854, 0.442], ["Si", 0.4795, 0.9746, 0.4331], ["Si", 0.775, 0.2649, 0.4272], ["Si", 0.5194, 0.519, 0.4322], ["Si", 0.7271, 0.7205, 0.4313], ["Si", 0.121, 0.3751, 0.3902], ["Si", 0.376, 0.1202, 0.3892], ["Si", 0.1288, 0.8755, 0.3884], ["Si", 0.3656, 0.6311, 0.3953], ["Si", 0.6257, 0.3769, 0.3886], ["Si", 0.8791, 0.1297, 0.3829], ["Si", 0.6223, 0.8689, 0.3894], ["Si", 0.8787, 0.6166, 0.3923], ["Si", 0.0038, 0.2553, 0.3428], ["Si", 0.2517, 0.9991, 0.3445], ["Si", 0.9995, 0.7472, 0.3473], ["Si", 0.2496, 0.5029, 0.3482], ["Si", 0.4997, 0.2495, 0.3463], ["Si", 0.7473, 0.9972, 0.3456], ["Si", 0.4938, 0.7466, 0.3466], ["Si", 0.7527, 0.5, 0.3454], ["Si", 0.125, 0.125, 0.3017], ["Si", 0.375, 0.375, 0.3017], ["Si", 0.125, 0.625, 0.3017], ["Si", 0.375, 0.875, 0.3017], ["Si", 0.625, 0.125, 0.3017], ["Si", 0.875, 0.375, 0.3017], ["Si", 0.625, 0.625, 0.3017], ["Si", 0.875, 0.875, 0.3017], ["Si", 0.0, 0.0, 0.2586], ["Si", 0.25, 0.25, 0.2586], ["Si", 0.0, 0.5, 0.2586], ["Si", 0.25, 0.75, 0.2586], ["Si", 0.5, 0.0, 0.2586], ["Si", 0.75, 0.25, 0.2586], ["Si", 0.5, 0.5, 0.2586], ["Si", 0.75, 0.75, 0.2586], ["Si", 0.125, 0.375, 0.2155], ["Si", 0.375, 0.125, 0.2155], ["Si", 0.125, 0.875, 0.2155], ["Si", 0.375, 0.625, 0.2155], ["Si", 0.625, 0.375, 0.2155], ["Si", 0.875, 0.125, 0.2155], ["Si", 0.625, 0.875, 0.2155], ["Si", 0.875, 0.625, 0.2155], ["Si", 0.0, 0.25, 0.1724], ["Si", 0.25, 0.0, 0.1724], ["Si", 0.0, 0.75, 0.1724], ["Si", 0.25, 0.5, 0.1724], ["Si", 0.5, 0.25, 0.1724], ["Si", 0.75, 0.0, 0.1724], ["Si", 0.5, 0.75, 0.1724], ["Si", 0.75, 0.5, 0.1724], ["Si", 0.125, 0.125, 0.1293], ["Si", 0.375, 0.375, 0.1293], ["Si", 0.125, 0.625, 0.1293], ["Si", 0.375, 0.875, 0.1293], ["Si", 0.625, 0.125, 0.1293], ["Si", 0.875, 0.375, 0.1293], ["Si", 0.625, 0.625, 0.1293], ["Si", 0.875, 0.875, 0.1293], ["Si", 0.0086, 0.997, 0.0851], ["Si", 0.2502, 0.2472, 0.087], ["Si", 0.0014, 0.5029, 0.0872], ["Si", 0.2457, 0.755, 0.0826], ["Si", 0.493, 0.0105, 0.0872], ["Si", 0.745, 0.2532, 0.0872], ["Si", 0.4989, 0.5068, 0.085], ["Si", 0.7416, 0.7568, 0.0876], ["Si", 0.1306, 0.3779, 0.0455], ["Si", 0.3602, 0.1177, 0.0421], ["Si", 0.1295, 0.8839, 0.0333], ["Si", 0.3821, 0.6398, 0.0399], ["Si", 0.6168, 0.3724, 0.0423], ["Si", 0.8815, 0.1319, 0.0488], ["Si", 0.6244, 0.8942, 0.0458], ["Si", 0.8715, 0.6333, 0.0477], ["Si", 0.9823, 0.271, 0.0056], ["Si", 0.2654, 0.9798, 0.9774], ["Si", 0.9564, 0.7822, 0.001], ["Si", 0.2739, 0.4847, 0.004], ["Si", 0.4641, 0.2654, 0.0015], ["Si", 0.7704, 0.0048, 0.0053], ["Si", 0.4914, 0.797, 0.9994], ["Si", 0.7769, 0.4771, 0.0083], ["O", 0.8604, 0.9076, 0.6587], ["Si", 0.1565, 0.4499, 0.6749], ["Si", 0.3871, 0.3561, 0.679], ["Si", 0.2075, 0.9678, 0.8846], ["O", 0.7782, 0.1205, 0.6929], ["O", 0.9482, 0.262, 0.739], ["O", 0.5819, 0.9407, 0.8225], ["O", 0.7286, 0.093, 0.9655], ["Al", 0.4145, 0.9702, 0.8157], ["Al", 0.8592, 0.3614, 0.621], ["O", 0.0267, 0.5008, 0.4883], ["O", 0.5443, 0.0264, 0.4756], ["O", 0.8297, 0.3683, 0.6793], ["O", 0.2573, 0.5053, 0.5086], ["O", 0.1976, 0.5368, 0.9638], ["Al", 0.6711, 0.8339, 0.7865], ["O", 0.138, 0.8451, 0.6848], ["O", 0.5576, 0.5318, 0.5936], ["O", 0.7509, 0.367, 0.8254], ["O", 0.6021, 0.7593, 0.747], ["O", 0.5748, 0.6771, 0.6602], ["O", 0.5185, 0.2091, 0.9568], ["O", 0.3038, 0.9701, 0.6363], ["O", 0.3066, 0.2635, 0.8386], ["O", 0.5071, 0.7842, 0.5963], ["O", 0.0928, 0.6232, 0.5596], ["Si", 0.4744, 0.4922, 0.7868], ["O", 0.9871, 0.0667, 0.7984], ["O", 0.5818, 0.7444, 0.9626], ["Al", 0.1882, 0.3605, 0.8477], ["O", 0.7705, 0.663, 0.8992], ["O", 0.3777, 0.6925, 0.8534], ["Al", 0.5602, 0.3945, 0.6216], ["O", 0.4028, 0.1156, 0.7811], ["Si", 0.9336, 0.9535, 0.7708], ["O", 0.0454, 0.4904, 0.7117], ["Al", 0.0477, 0.1408, 0.7544], ["O", 0.4297, 0.3549, 0.7724], ["O", 0.18, 0.9148, 0.566], ["O", 0.8608, 0.8937, 0.9887], ["O", 0.8817, 0.3789, 0.9937], ["O", 0.0725, 0.0369, 0.6324], ["O", 0.3867, 0.2177, 0.7005], ["O", 0.7275, 0.176, 0.4642], ["O", 0.6278, 0.1652, 0.5377], ["O", 0.782, 0.8952, 0.8709], ["Si", 0.8639, 0.8846, 0.4973], ["Si", 0.6882, 0.2516, 0.8502], ["O", 0.2804, 0.4385, 0.7032], ["O", 0.7587, 0.9777, 0.5134], ["O", 0.6359, 0.9003, 0.6745], ["Si", 0.8109, 0.7531, 0.8579], ["O", 0.3562, 0.8449, 0.7899], ["O", 0.5475, 0.2328, 0.8344], ["O", 0.6233, 0.6204, 0.447], ["O", 0.1447, 0.3191, 0.9034], ["Al", 0.0079, 0.4118, 0.7613], ["O", 0.468, 0.4489, 0.4742], ["Al", 0.135, 0.4793, 0.9191], ["O", 0.3719, 0.3787, 0.9876], ["O", 0.2198, 0.9122, 0.9324], ["O", 0.7074, 0.0607, 0.6166], ["O", 0.7236, 0.7182, 0.8203], ["Si", 0.3222, 0.7099, 0.805], ["Si", 0.665, 0.085, 0.4985], ["O", 0.3888, 0.3254, 0.542], ["Si", 0.8128, 0.252, 0.7129], ["Si", 0.0687, 0.7763, 0.8247], ["Al", 0.0922, 0.2696, 0.6015], ["Al", 0.6244, 0.6251, 0.9317], ["Al", 0.3608, 0.2573, 0.5893], ["O", 0.7929, 0.7728, 0.4736], ["O", 0.0192, 0.2083, 0.9601], ["O", 0.119, 0.0899, 0.8897], ["Al", 0.8467, 0.7524, 0.6353], ["O", 0.9986, 0.7402, 0.6218], ["O", 0.1309, 0.8742, 0.8553], ["O", 0.4918, 0.5582, 0.913], ["O", 0.3985, 0.9053, 0.9823], ["O", 0.6907, 0.2638, 0.9019], ["O", 0.7894, 0.9307, 0.7696], ["Al", 0.666, 0.7367, 0.6998], ["O", 0.7386, 0.7057, 0.6], ["O", 0.1114, 0.3892, 0.5631], ["O", 0.6162, 0.5064, 0.772], ["O", 0.3843, 0.8086, 0.6868], ["O", 0.1219, 0.1232, 0.4447], ["O", 0.2231, 0.1605, 0.5893], ["Al", 0.8891, 0.5224, 0.6923], ["Si", 0.1342, 0.1838, 0.9287], ["Si", 0.1932, 0.0123, 0.6036], ["O", 0.7547, 0.5412, 0.9582], ["O", 0.7085, 0.336, 0.6066], ["O", 0.8561, 0.4836, 0.7568], ["Si", 0.6341, 0.1527, 0.932], ["O", 0.2539, 0.4989, 0.8774], ["O", 0.7503, 0.1186, 0.8401], ["Si", 0.3153, 0.1387, 0.7351], ["O", 0.1741, 0.6818, 0.8087], ["O", 0.16, 0.5639, 0.6412], ["O", 0.2821, 0.29, 0.4706], ["O", 0.99, 0.01, 0.724], ["Si", 0.3523, 0.3915, 0.4997], ["O", 0.2857, 0.0035, 0.7201], ["O", 0.5257, 0.4057, 0.6763], ["O", 0.1046, 0.3266, 0.6541], ["O", 0.3717, 0.8802, 0.4491], ["O", 0.3363, 0.9995, 0.8619], ["O", 0.815, 0.669, 0.6865], ["O", 0.3341, 0.3622, 0.6306], ["O", 0.1856, 0.7662, 0.4867], ["Si", 0.8803, 0.5991, 0.9311], ["O", 0.4705, 0.477, 0.8383], ["Si", 0.2733, 0.9009, 0.6826], ["O", 0.5087, 0.234, 0.6092], ["Si", 0.6799, 0.9984, 0.8586], ["O", 0.3828, 0.6027, 0.7751], ["Al", 0.0188, 0.9432, 0.6723], ["O", 0.9546, 0.8306, 0.5321], ["O", 0.9372, 0.2447, 0.5987], ["O", 0.9774, 0.5075, 0.9114], ["Si", 0.7402, 0.0047, 0.6607], ["Si", 0.7321, 0.4162, 0.7766], ["O", 0.5997, 0.0409, 0.8992], ["O", 0.2439, 0.1284, 0.959], ["O", 0.005, 0.8278, 0.7822], ["O", 0.9546, 0.7182, 0.8527], ["Al", 0.1105, 0.8026, 0.5346], ["Al", 0.4947, 0.8262, 0.6491], ["O", 0.9541, 0.7035, 0.9559], ["Si", 0.3982, 0.5572, 0.8738], ["Si", 0.0485, 0.606, 0.611], ["Al", 0.6524, 0.1867, 0.5898], ["O", 0.8713, 0.3655, 0.4474], ["O", 0.1912, 0.2026, 0.7513], ["O", 0.7124, 0.2925, 0.7479], ["O", 0.9306, 0.5145, 0.628], ["Si", 0.4216, 0.2492, 0.8088], ["O", 0.0838, 0.3937, 0.8082], ["Si", 0.5959, 0.6672, 0.6067], ["Si", 0.1214, 0.4958, 0.5286], ["O", 0.9482, 0.9611, 0.464]]}, "structure_after_r2scan": {"lattice_angstrom": [[10.88, 0.0, 0.0], [0.0, 10.88, 0.0], [0.0, 0.0, 31.552]], "sites_fractional": [["Si", 0.0218, 0.025, 0.425], ["Si", 0.2269, 0.2234, 0.4269], ["Si", 0.9772, 0.4649, 0.4364], ["Si", 0.2565, 0.7811, 0.4387], ["Si", 0.4785, 0.9692, 0.4308], ["Si", 0.7738, 0.2629, 0.4255], ["Si", 0.5209, 0.518, 0.4312], ["Si", 0.7264, 0.7193, 0.429], ["Si", 0.1215, 0.3734, 0.3889], ["Si", 0.377, 0.1183, 0.3885], ["Si", 0.1278, 0.8748, 0.3876], ["Si", 0.3657, 0.6279, 0.3948], ["Si", 0.6247, 0.3752, 0.388], ["Si", 0.8788, 0.1267, 0.3828], ["Si", 0.6217, 0.8665, 0.3878], ["Si", 0.8787, 0.6157, 0.3913], ["Si", 0.0024, 0.2533, 0.3424], ["Si", 0.2512, 0.9986, 0.3439], ["Si", 0.9989, 0.7468, 0.3465], ["Si", 0.2495, 0.5019, 0.3472], ["Si", 0.4992, 0.2485, 0.3455], ["Si", 0.7468, 0.9962, 0.3449], ["Si", 0.4925, 0.7446, 0.3457], ["Si", 0.7519, 0.4987, 0.3449], ["Si", 0.125, 0.125, 0.3017], ["Si", 0.375, 0.375, 0.3017], ["Si", 0.125, 0.625, 0.3017], ["Si", 0.375, 0.875, 0.3017], ["Si", 0.625, 0.125, 0.3017], ["Si", 0.875, 0.375, 0.3017], ["Si", 0.625, 0.625, 0.3017], ["Si", 0.875, 0.875, 0.3017], ["Si", 0.0, 0.0, 0.2586], ["Si", 0.25, 0.25, 0.2586], ["Si", 0.0, 0.5, 0.2586], ["Si", 0.25, 0.75, 0.2586], ["Si", 0.5, 0.0, 0.2586], ["Si", 0.75, 0.25, 0.2586], ["Si", 0.5, 0.5, 0.2586], ["Si", 0.75, 0.75, 0.2586], ["Si", 0.125, 0.375, 0.2155], ["Si", 0.375, 0.125, 0.2155], ["Si", 0.125, 0.875, 0.2155], ["Si", 0.375, 0.625, 0.2155], ["Si", 0.625, 0.375, 0.2155], ["Si", 0.875, 0.125, 0.2155], ["Si", 0.625, 0.875, 0.2155], ["Si", 0.875, 0.625, 0.2155], ["Si", 0.0, 0.25, 0.1724], ["Si", 0.25, 0.0, 0.1724], ["Si", 0.0, 0.75, 0.1724], ["Si", 0.25, 0.5, 0.1724], ["Si", 0.5, 0.25, 0.1724], ["Si", 0.75, 0.0, 0.1724], ["Si", 0.5, 0.75, 0.1724], ["Si", 0.75, 0.5, 0.1724], ["Si", 0.125, 0.125, 0.1293], ["Si", 0.375, 0.375, 0.1293], ["Si", 0.125, 0.625, 0.1293], ["Si", 0.375, 0.875, 0.1293], ["Si", 0.625, 0.125, 0.1293], ["Si", 0.875, 0.375, 0.1293], ["Si", 0.625, 0.625, 0.1293], ["Si", 0.875, 0.875, 0.1293], ["Si", 0.0092, 0.9948, 0.0847], ["Si", 0.252, 0.2444, 0.0864], ["Si", 0.0032, 0.5002, 0.0869], ["Si", 0.2463, 0.7533, 0.0823], ["Si", 0.4949, 0.0077, 0.0866], ["Si", 0.7465, 0.2514, 0.0871], ["Si", 0.4997, 0.5046, 0.0848], ["Si", 0.7434, 0.7547, 0.0874], ["Si", 0.1304, 0.373, 0.0445], ["Si", 0.3607, 0.1123, 0.0403], ["Si", 0.1276, 0.8784, 0.0323], ["Si", 0.3806, 0.6343, 0.0395], ["Si", 0.6163, 0.3683, 0.0417], ["Si", 0.8795, 0.1272, 0.0482], ["Si", 0.6242, 0.8885, 0.0449], ["Si", 0.8712, 0.6282, 0.0473], ["Si", 0.9815, 0.265, 0.0049], ["Si", 0.2672, 0.978, 0.9794], ["Si", 0.9547, 0.7756, 0.0008], ["Si", 0.2747, 0.4784, 0.0028], ["Si", 0.4654, 0.2607, 0.0008], ["Si", 0.7701, 0.9982, 0.0044], ["Si", 0.4907, 0.7896, 0.999], ["Si", 0.7779, 0.4708, 0.0088], ["O", 0.8553, 0.8956, 0.6553], ["Si", 0.1487, 0.4335, 0.6712], ["Si", 0.3783, 0.3399, 0.6761], ["Si", 0.2044, 0.959, 0.8854], ["O", 0.7759, 0.1087, 0.6896], ["O", 0.9437, 0.2509, 0.7358], ["O", 0.577, 0.9267, 0.8206], ["O", 0.729, 0.082, 0.963], ["Al", 0.4095, 0.9569, 0.8147], ["Al", 0.8559, 0.3487, 0.6173], ["O", 0.0259, 0.4981, 0.4852], ["O", 0.5467, 0.0185, 0.4732], ["O", 0.8256, 0.3563, 0.6758], ["O", 0.257, 0.5015, 0.507], ["O", 0.2011, 0.5291, 0.9614], ["Al", 0.6655, 0.8177, 0.785], ["O", 0.1345, 0.8378, 0.6821], ["O", 0.5538, 0.5199, 0.5901], ["O", 0.7436, 0.3517, 0.822], ["O", 0.5971, 0.7458, 0.7446], ["O", 0.5763, 0.6652, 0.6565], ["O", 0.5185, 0.2006, 0.9561], ["O", 0.296, 0.9655, 0.6333], ["O", 0.2981, 0.2509, 0.8353], ["O", 0.5083, 0.7725, 0.5926], ["O", 0.0894, 0.6147, 0.557], ["Si", 0.4683, 0.4791, 0.7849], ["O", 0.9763, 0.0571, 0.7954], ["O", 0.5776, 0.7348, 0.9611], ["Al", 0.1819, 0.3496, 0.846], ["O", 0.7691, 0.6529, 0.8984], ["O", 0.3783, 0.6801, 0.8514], ["Al", 0.5559, 0.3831, 0.6183], ["O", 0.3981, 0.1021, 0.7791], ["Si", 0.9293, 0.9402, 0.7686], ["O", 0.0387, 0.4771, 0.7082], ["Al", 0.0405, 0.1284, 0.7519], ["O", 0.4234, 0.3423, 0.7702], ["O", 0.1764, 0.9044, 0.5629], ["O", 0.8608, 0.888, 0.9874], ["O", 0.8819, 0.3737, 0.9921], ["O", 0.0639, 0.0253, 0.6286], ["O", 0.3848, 0.2035, 0.6986], ["O", 0.7253, 0.1763, 0.4633], ["O", 0.6194, 0.1572, 0.5356], ["O", 0.7766, 0.8824, 0.8681], ["Si", 0.8649, 0.8838, 0.4957], ["Si", 0.6814, 0.2376, 0.8478], ["O", 0.2699, 0.4193, 0.7006], ["O", 0.762, 0.9789, 0.5125], ["O", 0.6319, 0.888, 0.6725], ["Si", 0.8058, 0.7393, 0.8564], ["O", 0.3516, 0.8325, 0.7881], ["O", 0.5405, 0.2189, 0.8318], ["O", 0.6239, 0.6198, 0.4463], ["O", 0.1404, 0.3107, 0.9015], ["Al", 0.0018, 0.4017, 0.7587], ["O", 0.4712, 0.4487, 0.474], ["Al", 0.1341, 0.4709, 0.9179], ["O", 0.3736, 0.3733, 0.9858], ["O", 0.2195, 0.908, 0.9332], ["O", 0.6978, 0.0484, 0.6144], ["O", 0.717, 0.7026, 0.8191], ["Si", 0.3186, 0.6976, 0.8038], ["Si", 0.6642, 0.081, 0.4961], ["O", 0.3868, 0.3231, 0.5409], ["Si", 0.8089, 0.2411, 0.7097], ["Si", 0.0667, 0.7674, 0.8244], ["Al", 0.0853, 0.2601, 0.5962], ["Al", 0.6225, 0.6141, 0.9317], ["Al", 0.3544, 0.2461, 0.5859], ["O", 0.7922, 0.7772, 0.4704], ["O", 0.0161, 0.2011, 0.9591], ["O", 0.1155, 0.0814, 0.8888], ["Al", 0.844, 0.7402, 0.6319], ["O", 0.9967, 0.7279, 0.6204], ["O", 0.1271, 0.8628, 0.8563], ["O", 0.4924, 0.5463, 0.9109], ["O", 0.3986, 0.8962, 0.9808], ["O", 0.6861, 0.2508, 0.8991], ["O", 0.7868, 0.9091, 0.7666], ["Al", 0.663, 0.7238, 0.6978], ["O", 0.7384, 0.6911, 0.5962], ["O", 0.1071, 0.381, 0.5592], ["O", 0.6092, 0.4924, 0.7688], ["O", 0.3769, 0.7898, 0.6793], ["O", 0.1234, 0.1238, 0.4437], ["O", 0.2151, 0.1501, 0.5848], ["Al", 0.8851, 0.5103, 0.6881], ["Si", 0.1312, 0.176, 0.9279], ["Si", 0.1855, 0.0031, 0.6], ["O", 0.7543, 0.5339, 0.9579], ["O", 0.7035, 0.3233, 0.6047], ["O", 0.8497, 0.471, 0.7542], ["Si", 0.6314, 0.1418, 0.9309], ["O", 0.2527, 0.4874, 0.8751], ["O", 0.7427, 0.1046, 0.837], ["Si", 0.3144, 0.1207, 0.7326], ["O", 0.1708, 0.6711, 0.8084], ["O", 0.1552, 0.5486, 0.638], ["O", 0.2862, 0.2886, 0.4684], ["O", 0.9843, 0.9964, 0.7214], ["Si", 0.3539, 0.3896, 0.4978], ["O", 0.2978, 0.9843, 0.7169], ["O", 0.5139, 0.3961, 0.6721], ["O", 0.0893, 0.314, 0.6499], ["O", 0.3707, 0.8766, 0.448], ["O", 0.3309, 0.9885, 0.8602], ["O", 0.8116, 0.6571, 0.6834], ["O", 0.3183, 0.3417, 0.6288], ["O", 0.1833, 0.7588, 0.4834], ["Si", 0.8796, 0.5918, 0.931], ["O", 0.4672, 0.4638, 0.8362], ["Si", 0.271, 0.8889, 0.6783], ["O", 0.5018, 0.2241, 0.6068], ["Si", 0.674, 0.9857, 0.8571], ["O", 0.3766, 0.5898, 0.7734], ["Al", 0.0136, 0.9323, 0.6692], ["O", 0.9507, 0.8218, 0.5309], ["O", 0.9307, 0.2337, 0.5928], ["O", 0.977, 0.5023, 0.9099], ["Si", 0.7356, 0.9924, 0.6581], ["Si", 0.7255, 0.4029, 0.7736], ["O", 0.5956, 0.0297, 0.8977], ["O", 0.243, 0.1246, 0.9572], ["O", 0.0088, 0.8205, 0.7809], ["O", 0.9494, 0.7078, 0.8498], ["Al", 0.1067, 0.7949, 0.5303], ["Al", 0.4951, 0.812, 0.6454], ["O", 0.9532, 0.6977, 0.9549], ["Si", 0.3973, 0.5449, 0.8722], ["Si", 0.0451, 0.5944, 0.6077], ["Al", 0.6458, 0.1754, 0.5874], ["O", 0.8697, 0.3632, 0.4459], ["O", 0.1866, 0.1797, 0.747], ["O", 0.7065, 0.2806, 0.744], ["O", 0.925, 0.5036, 0.6246], ["Si", 0.4146, 0.2366, 0.8065], ["O", 0.0801, 0.3804, 0.8048], ["Si", 0.5955, 0.6546, 0.6027], ["Si", 0.1195, 0.4894, 0.5251], ["O", 0.9565, 0.961, 0.4653]]}, "definitions": "The barrier for holes is the channel's valence edge less the insulator's, and that for electrons is the insulator's conduction edge less the channel's. By our own rule, the glass's valence edge passes over one filled level for every 20 anions, which in oxides usually puts it 0.2 to 0.7 eV under the highest, and with nitrogen can put it further. Its conduction edge passes over up to as many empty levels that are spread over fewer than ten atoms.", "run_times": ["r²SCAN and HSE06 on the channel's crystal in our DFT code (8 atoms): 26 s on 16 vCPUs (Intel Xeon).", "melt, quench and vibrations of the glass with PET-MAD, 6 runs (112 atoms): 2,626 to 3,510 s each on 4 vCPUs (AMD EPYC).", "r²SCAN relaxation of the glass in our DFT code, 6 runs (112 atoms): 91 to 248 s each on 16 vCPUs (AMD EPYC, Intel Xeon).", "levels of the glass in our DFT code, once with HSE06 and twice with dielectric-dependent PBE0, 6 runs (112 atoms): 170 to 353 s each on 16 vCPUs (AMD EPYC, Intel Xeon).", "melt and quench of the insulator on the channel with PET-MAD, 10 runs (230 atoms): 615 to 1,638 s each on 16 vCPUs (AMD EPYC, Intel Xeon).", "r²SCAN relaxation of the stack in our DFT code, 10 runs (230 atoms): 95 to 227 s each on 16 vCPUs (AMD EPYC, Intel Xeon)."]}